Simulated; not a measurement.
{"formula": "La8Ni2C", "space_group": "C2/m", "property": "orbital make-up of the electronic states", "method": {"name": "r²SCAN, with Löwdin's projections of the states", "program": "our DFT code", "known_error": "In our tests on 61 crystals, our DFT code and VASP agreed within 0.05 eV on a centre and 1 point on a share nine times in ten, but another choice of orbitals often changes a share by 10 to 60% of itself, and typically moves a centre by 0.1 eV, or by 0.3 for an early metal's d and 0.7 for a metal's p."}, "notes": ["Our DFT code projects the states on free atoms' orbitals, made orthogonal by Löwdin's method, and our own script averages over energy, so counts and shares are approximate.", "A shell's centre is the mean energy of the middle 80% of its filled states, over all its element's atoms, and its marks are the means around their 10% and 90% points. Its count includes its share of the bonds, so a formally empty shell has one too.", "Energies are from the Fermi level, and states are counted down to −12 eV, or −17 for La 5d and C 2p. A shell may have gaps between its marks, so its centre is a mean and needn't be a level. Weight in a distant band can pull a mark far out, and the centre too.", "Densities of states are of both spins, and are converged to about 5%, except beside narrow peaks and in dips. Those at the Fermi level are averaged over about 0.1 eV, so beside a steep edge they take in its tail.", "The rest of the states lies in shells that aren't named, such as most elements' outer s, or in no orbital, as between the atoms. Most metals' empty p shells aren't projected on, so their neighbours' counts and shares take in part of that weight.", "The d shell of La is wide enough to take in part of the neighbours' states, so its weight in the filled states and at the Fermi level can be too high.", "The f shell of La is empty in the free atom, so its count is mixed in from other states, and its weight in the filled states and at the Fermi level depends much on the projection."], "caution": "The crystal's structure or ground state is in some doubt; see the notes after the results.", "structure": {"cell": {"a": 19.538, "b": 3.816, "c": 8.951, "beta": 92.44}, "sites": [["La", "4i", 0.1023, 0, 0.5361], ["La", "4i", 0.1342, 0, 0.9636], ["La", "4i", 0.2731, 0, 0.6742], ["La", "4i", 0.4831, 0, 0.8024], ["Ni", "4i", 0.3366, 0, 0.2791], ["C", "2a", 0, 0, 0]], "relaxed_in": "r²SCAN", "starting_structure": "a calculated one from the Alexandria database"}, "values": {"filled_shells": {"La 5d": {"electrons_per_atom": 2.2, "centre_eV": -1.36, "lower_mark_eV": -3.2, "upper_mark_eV": -0.2}, "La 4f": {"electrons_per_atom": 0.1, "centre_eV": -1.27, "lower_mark_eV": -2.6, "upper_mark_eV": -0.2}, "Ni 3d": {"electrons_per_atom": 8.8, "centre_eV": -2.12, "lower_mark_eV": -2.5, "upper_mark_eV": -1.6}, "C 2p": {"electrons_per_atom": 3.1, "centre_eV": -1.91, "lower_mark_eV": -2.6, "upper_mark_eV": -0.9}}, "states_at_the_fermi_level_per_eV_per_atom": 0.99, "mean_states_per_eV_per_atom_in_ranges_from_the_fermi_level": {"−1.5 to 0 eV": 0.93, "−0.3 to 0 eV": 0.92, "0 to 0.3 eV": 1.04, "0 to 1.5 eV": 1.25}, "shares_at_the_fermi_level_percent": {"La 5d": 71, "La 4f": 7, "Ni 3d": 5, "C 2p": 2, "the rest": 15}, "states_at_the_fermi_level_per_eV_per_atom_of_its_element": {"La 5d": 0.97, "La 4f": 0.097, "Ni 3d": 0.27, "C 2p": 0.22}}, "ground_state": {"method": "r²SCAN", "program": "our DFT code", "energy_above_hull_meV_per_atom": 43, "magnetic_order": "ferromagnetic"}, "notes_on_the_results": {"notes": ["Within 1.5 eV of the Fermi level the density of states, per eV and atom and averaged over about 0.1 eV, is highest (1.71) at the upper end of that range. Within 1.5 eV of the Fermi level it is lowest (0.36) at −1.45 eV.", "The remaining notes are on the crystal's structure and ground state.", "DFT often gives a metal weak moments that the real one lacks, so this one's may not be real."]}, "run_times": {"this_property": ["Our DFT code, r²SCAN single point with density of states, 2 runs (11 atoms, 400 k-points, 2,592-point k-mesh for the density of states, spin-polarised): 5.5 to 11 min each on 16 vCPUs (AMD EPYC)."]}}